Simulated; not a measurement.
{"formula": "LaBeTiN3", "space_group": "P2_1/m", "property": "effective masses", "method": {"name": "r²SCAN without spin–orbit coupling or phonons, as the bare bands' conductivity masses, averaged over each edge's carriers at 300 K", "program": "The DFT code and BoltzTraP2 26.3.1"}, "notes": ["A carrier's mass is the harmonic mean over directions.", "The distance to the next band is the least at one k-point, among the states within 0.1 eV of the edge.", "Coordinates of k are in the reciprocal axes of the conventional cell."], "caution": "Some of these results are doubtful; see the notes after them.", "values": {"electron_mass_mₑ": 1.1, "electron_masses_by_direction_mₑ": {"along b": 0.66, "at 8° from a": 1.1, "at 8° from the normal to the ab plane": 3.6}, "electron_density_of_states_mass_mₑ": 1.9, "effective_density_of_conduction_states_at_300_K_per_cm3": 6.5e+19, "conduction_bottom_at": "near k = (0.01, 0, −0.18)", "distance_to_the_next_conduction_band_eV": 0.37, "hole_mass_mₑ": 0.85, "hole_masses_by_direction_mₑ": {"along [101]": 0.36, "along b": 2.1, "at 2° from [10−1]": 3.8}, "hole_density_of_states_mass_mₑ": 1.5, "effective_density_of_valence_states_at_300_K_per_cm3": 4.8e+19, "valence_top_at": "zone-boundary point k = (0.5, 0, −0.5)", "distance_to_the_next_valence_band_eV": 0.07}, "structure": {"cell": {"a": 6.796, "b": 3.158, "c": 6.878, "beta": 107.52}, "sites": [["La", "2e", 0.2101, 0.25, 0.2397], ["Be", "2e", 0.0859, 0.25, 0.6036], ["Ti", "2e", 0.6691, 0.25, 0.151], ["N", "2e", 0.1332, 0.25, 0.8603], ["N", "2e", 0.5448, 0.25, 0.8429], ["N", "2e", 0.8259, 0.25, 0.4655]], "relaxed_in": "r²SCAN", "starting_structure": "a calculated one from the Alexandria database"}, "ground_state": {"method": "r²SCAN", "program": "dft", "energy_above_hull_meV_per_atom": 34, "magnetic_order": "none"}, "notes_on_the_results": {"notes": ["HSE06 puts the conduction bottom at Γ, so the electrons' masses may differ from these.", "The gap of these bands, 0.62 eV, is well under HSE06's with spin–orbit coupling, 1.08, so their edges may be other states than the real ones, or have other shapes.", "The remaining notes are on the crystal's structure and ground state.", "At its size, the gap in r²SCAN is typically 20 to 40% too narrow, by our tests, and can be under half the real one."], "on_the_method": {"known_error": "These bands' gap is far from HSE06's, which our tests don't cover, and a light band's mass can then be off by a factor of two or more."}}, "run_times": {"this_property": ["r²SCAN single point with band energies, 5 runs (12 atoms, 150 k-points): from 10 s (bands at 104 k-points) to 21 s (bands at 320 k-points) on 16 vCPUs (Intel Xeon), summing to 69 s.", "r²SCAN single point with band energies (12 atoms, 150 k-points, bands at 1 k-point): 19 s on 4 vCPUs (Intel Xeon).", "BoltzTraP2, band interpolation and Boltzmann transport (12 atoms, 5 bands, 620 irreducible k-points): 8 s on 4 vCPUs (AMD EPYC).", "Together these used 20 vCPU-minutes."]}}